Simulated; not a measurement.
{"formula": "EuF3", "space_group": "Pnma", "property": "relaxed structure and ground state", "method": {"name": "LAK", "program": "VASP 6.6.1", "in_general": "The crystal is relaxed with density functional theory in VASP, a plane-wave PAW code, using LAK, a meta-GGA functional, with spin. DFT starts from a learned potential's guess (PET-MAD or PET-OMat) where that lies near the starting structure, and from the starting structure too where the guess goes far. A few collinear magnetic orders are tried wherever a moment survives, and the relaxation keeps the starting symmetry unless such an order lowers it. All this is at 0 K, for perfectly ordered crystals, without zero-point energy, spin–orbit coupling, a Hubbard U or long-range dispersion forces. VASP gives the energies, forces and stresses, and our own optimiser moves the atoms and the cell, with the stress corrected for the finite cutoff."}, "notes": ["Eu's 4f electrons are in the valence. Functionals often place such levels poorly, and we haven't tested LAK on them."], "caution": "Some of these results are doubtful; see the notes after them.", "values": {"volume_Å3_per_atom": 12.95, "density_g_per_cm3": 6.7, "formation_energy_eV_per_atom": -4.059, "band_gap_eV": 1.07, "least_direct_gap_eV": 1.07, "magnetic_order": "antiferromagnetic", "net_spin_moment_μB_per_formula_unit": 0.0, "largest_atomic_spin_moment_μB": 5.95}, "structure": {"cell": {"a": 6.697, "b": 7.066, "c": 4.379}, "sites": [["Eu", "4c", 0.1343, 0.25, 0.0618], ["F", "4c", 0.4829, 0.25, 0.9276], ["F", "8d", 0.1652, 0.5662, 0.898]], "relaxed_in": "LAK", "starting_structure": "a measured one from the Crystallography Open Database", "before_relaxation": {"space_group": "Pnma", "cell": {"a": 6.616, "b": 7.013, "c": 4.392}, "sites": [["Eu", "4c", 0.135, 0.25, 0.063], ["F", "4c", 0.478, 0.25, 0.924], ["F", "8d", 0.171, 0.565, 0.893]]}}, "measured": ["Measured at an unlisted temperature: a = 6.616 Å, b = 7.013 Å and c = 4.392 Å (Journal of Alloys and Compounds 347, 1, 2002; COD 1532444). The relaxed volume is 1.7% larger. In the measured cell, the relaxed fractional coordinates put every atom within 0.05 Å of its measured place."], "notes_on_the_results": {"notes": ["Relaxed EuF₃: space group Pnma, 16 atoms in the primitive cell, 12.95 Å³ per atom, 6.70 g/cm³", "Neighbours: Eu has 9 F at 2.36 to 2.46 Å. F1 has 3 Eu (1 at 2.37, 1 at 2.41 and 1 at 2.46 Å). F2 has 3 Eu (1 at 2.36, 1 at 2.38 and 1 at 2.40 Å). The shortest Eu–Eu distance is 3.73 Å.", "Formation energy: −4.059 eV per atom, from hcp Eu (space group P6_3/mmc, ferromagnetic in LAK; LAK puts this form 55 meV per atom lower than bcc Eu) and F₂ molecules.", "A moment of about 6 μB marks Eu as trivalent, or nearly so. The real trivalent ion has no moment in its ground state, since its orbital moment, which is left out here, cancels its spin. Functionals also tend to put its one empty majority-spin 4f level too low, which can make a gap far too narrow.", "Magnetism: undecided, since the states that were compared may fill their orbitals differently. The results here are for the one that ends lowest, which is antiferromagnetic, with no net moment. Spins are opposed in all of the Eu–Eu pairs at 3.73 Å and in half at 4.00 Å. The spins form (011) layers 1.4 to 2.3 Å apart, two up and two down. The moments within atomic spheres, whose radii are about 0.4 of each atom's shortest bond and so grow with it, are Eu ±5.95 μB.", "This is the lowest state found from 13 collinear starts. On the structure relaxed from parallel spins, rougher runs with fewer k-points give the states these energies in meV per Eu, by the share of Eu–Eu pairs that are opposed: this order (all at 3.72 Å, half at 3.99 Å, none at 4.29 Å and 2/3 at 4.46 Å), −32; half at 3.72 Å, half at 3.99 Å, half at 4.29 Å and 2/3 at 4.46 Å, −27; half at 3.72 Å, half at 3.99 Å, half at 4.29 Å and 1/3 at 4.46 Å, −26; none at 3.72 Å, half at 3.99 Å, none at 4.29 Å and 1/3 at 4.46 Å, −24; parallel, 0. With each relaxed and with the full k-points, this state lies 34 meV per Eu below parallel spins. The list leaves out further states, from −23 up.", "In our runs on such 4f spins, the parallel order and the best opposed one mostly lie within a few meV, so a difference this large probably comes from another filling of the 4f orbitals. It isn't counted as a coupling of the spins, and the order is in doubt.", "This order strains the crystal by up to 0.3% and shifts atoms by up to 0.02 Å, which is averaged out in the structure above. Before that averaging, Eu has 9 F at 2.34 to 2.46 Å.", "Band gap (LAK): 1.07 eV, direct. That is in the zone of the magnetic cell, which is twice as large as the crystal's primitive cell and folds its bands."], "on_the_method": {"caveats": ["A moment of about 6 μB marks Eu as trivalent, or nearly so. The real trivalent ion has no moment in its ground state, since its orbital moment, which is left out here, cancels its spin. Functionals also tend to put its one empty majority-spin 4f level too low, which can make a gap far too narrow.", "In our runs on such 4f spins, the parallel order and the best opposed one mostly lie within a few meV, so a difference this large probably comes from another filling of the 4f orbitals. It isn't counted as a coupling of the spins, and the order is in doubt."]}}, "run_times": {"this_calculation": ["VASP, LAK single point, 9 runs (16 atoms, spin-polarised, light settings): from 10 min (54 k-points) to 2.2 h (48 k-points) on 4 vCPUs (AMD EPYC), summing to 5.1 h.", "VASP, LAK single point, 11 runs (spin-polarised): from 14 min (32 atoms, 24 k-points, light settings) to 4.4 h (32 atoms, 3×3×3 k-mesh, light settings) on 16 vCPUs, summing to 18 h.", "The learned potential PET-OMat, finite-difference Hessian to precondition DFT's relaxation, 3 runs: from 9 s (16 atoms) to 11 s (32 atoms) on 4 vCPUs (AMD EPYC), summing to 30 s.", "VASP, LAK relaxation, 3 runs (spin-polarised, 5 steps): from 53 min (16 atoms, 48 k-points) to 2.9 h (32 atoms, 16 k-points) on 16 vCPUs (AMD EPYC), summing to 5.0 h.", "VASP, LAK single point with band energies (32 atoms, 60 k-points, bands at 87 k-points, spin-polarised): 52 min on 32 vCPUs (Intel Xeon).", "Together these used 420 vCPU-hours."]}}